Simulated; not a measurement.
{"formula": "Sr3In(BO3)3", "space_group": "R-3", "property": "Seebeck coefficient against doping and temperature", "of": {"carriers": "electrons"}, "method": {"name": "Boltzmann equation at a constant relaxation time, on r²SCAN's bands with spin–orbit coupling", "program": "The DFT code and BoltzTraP2 26.3.1", "known_error": "In our only tests with gaps over 1 eV in r²SCAN, on three oxides and TiCoSb, whose gaps reach 2.2 eV, it fell short of all 14 measured coefficients, typically by a third."}, "notes": ["BoltzTraP2 interpolated the bands from 73 k-points that symmetry leaves distinct, and misses further points near the edges by about 3 meV.", "Each mass is that of one parabolic band with as many electrons and the same conductivity or Seebeck coefficient.", "The values without an axis are for grains of all orientations side by side.", "While one sign of carrier conducts, the coefficient depends on how the relaxation time changes with energy, and not on its length. The second set of values has scattering in proportion to the density of states, which in doped crystals missed measurements by more, nearly always falling short, and sometimes had the wrong sign.", "The highest power factor is sought among the dopings of 10¹⁷ to 10²¹ per cm³ that give the coefficient the carriers' own sign, and leave the Fermi level within 0.5 eV of the gap.", "Doping only moves the Fermi level in the static crystal's bands, which is crude at 10²¹ per cm³. Phonon drag and polarons are left out, and whether the crystal can be so doped or so heated isn't calculated.", "The remaining notes are on the crystal's structure and ground state.", "The gap in r²SCAN is typically 20 to 30% too narrow, by our tests."], "values": {"net_doping_per_cm3": [1e+18, 1e+19, 1e+20, 1e+21], "seebeck_coefficient_microvolt_per_K": {"300 K": [-428, -235, -81, -17], "600 K": [-519, -322, -143, -31], "900 K": [-572, -375, -187, -40]}, "seebeck_coefficient_with_scattering_by_density_of_states_microvolt_per_K": {"300 K": [-376, -188, -51, 5], "600 K": [-466, -271, -98, 10], "900 K": [-516, -319, -134, 10]}, "seebeck_coefficient_by_axis_microvolt_per_K": {"a": {"300 K": [-427, -235, -81, -14], "600 K": [-517, -321, -142, -24], "900 K": [-569, -372, -184, -32]}, "c": {"300 K": [-428, -236, -83, -22], "600 K": [-521, -325, -146, -40], "900 K": [-576, -379, -192, -51]}}, "conductivity_over_relaxation_time_1e18_per_ohm_m_s": {"300 K": [0.046, 0.45, 4.3, 29], "600 K": [0.043, 0.43, 4.1, 27], "900 K": [0.04, 0.4, 3.8, 25]}, "conductivity_over_relaxation_time_by_axis_1e18_per_ohm_m_s": {"a": {"300 K": [0.043, 0.43, 4.0, 25], "600 K": [0.04, 0.4, 3.8, 23], "900 K": [0.037, 0.37, 3.5, 21]}, "c": {"300 K": [0.051, 0.51, 4.8, 37], "600 K": [0.049, 0.48, 4.7, 35], "900 K": [0.046, 0.46, 4.4, 32]}}, "fermi_level_above_the_conduction_band_bottom_eV": {"300 K": [-0.06, 0.0, 0.12, 0.48], "600 K": [-0.18, -0.06, 0.1, 0.47], "900 K": [-0.33, -0.14, 0.07, 0.45]}, "conductivity_mass_in_electron_masses": {"300 K": [0.62, 0.62, 0.66, 0.98], "600 K": [0.65, 0.66, 0.69, 1.0], "900 K": [0.7, 0.71, 0.74, 1.1]}, "seebeck_mass_in_electron_masses": {"300 K": [0.6, 0.6, 0.61, 0.58], "600 K": [0.61, 0.61, 0.62, 0.51], "900 K": [0.61, 0.61, 0.62, 0.45]}, "highest_power_factor_over_relaxation_time_1e10_W_per_m_K2_s": {"300 K": 3.1, "600 K": 8.4, "900 K": 14}, "doping_at_that_power_factor_per_cm3": {"300 K": 4e+19, "600 K": 1e+20, "900 K": 2e+20}, "seebeck_coefficient_at_that_power_factor_microvolt_per_K": {"300 K": -136, "600 K": -141, "900 K": -151}, "gap_of_these_bands_eV": 4.51}, "structure": {"cell": {"a": 12.188, "c": 9.195}, "sites": [["Sr", "18f", 0.0398, 0.4696, 0.3071], ["In", "3a", 0, 0, 0], ["In", "3b", 0, 0, 0.5], ["B", "18f", 0.0566, 0.1944, 0.2348], ["O", "18f", 0.0055, 0.2634, 0.1825], ["O", "18f", 0.0327, 0.8768, 0.1457], ["O", "18f", 0.0518, 0.1711, 0.383]], "relaxed_in": "r²SCAN", "starting_structure": "a calculated one from the Materials Cloud three-dimensional crystals database, as copied in the data set Massive Atomic Diversity"}, "ground_state": {"method": "r²SCAN", "program": "dft", "energy_above_hull_meV_per_atom": 0, "magnetic_order": "none"}, "notes_on_the_results": {"notes": ["The bands have a gap of 4.51 eV, against a gap of 4.51 eV without spin–orbit coupling.", "Within 0.3 eV of their bottom, the conduction bands have minima at Γ (one valley)."]}, "run_times": {"this_property": ["r²SCAN+SOC single point with band energies, 3 runs (32 atoms, 3×3×3 k-mesh): from 23 s (bands at 19 k-points) to 70 s (bands at 67 k-points) on 16 vCPUs (AMD EPYC), summing to 2.1 min.", "BoltzTraP2, band interpolation and Boltzmann transport (32 atoms, 17 bands, 73 irreducible k-points): 5 s on 4 vCPUs (AMD EPYC).", "BoltzTraP2, band interpolation and search for valleys (32 atoms, 17 bands, 73 irreducible k-points): 3 s on 4 vCPUs (AMD EPYC).", "Together these used 34 vCPU-minutes."]}}